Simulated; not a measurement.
{"material": "amorphous SiO₂/largely crystalline HfO₂ with an oxide layer of 75% Eu and 25% Rb", "family": "dipole layers between amorphous silica and largely crystalline hafnia", "design": {"dopant": "Rb", "codopant": "Eu", "share": 75}, "added_cations_1e14_per_cm2": {"Eu": 5.44, "Rb": 1.81}, "method": "Learned potentials made this structure. NEP89 quenched the two films, and PET-MAD relaxed them, and then, with every mass set to 25 u, melted the middle of the stack at 5000 K, held it at 3200 K for 4.5 ps, cooled it to 1400 K in 9 ps and then to 100 K, and relaxed it. r²SCAN in VASP at 420 eV (PAW, Γ point, dipole correction) then relaxed it for up to 12 steps, towards 0.12 eV/Å. Atoms tagged 0 stayed where the potentials put them, and those tagged 2 moved as one body. A threshold shift is the vacuum step of a blank, which is the same stack with a layer of HfO₂, less this stack's. The learned potential is poor for open 4f shells, so it melted Y in place of Eu, and only the DFT relaxation tells the two apart. There Eu is trivalent, with its 4f electrons held in the core, so their levels are left out of the gap. Our DFT code has no PAW file of Eu, Gd or Yb with 4f in the core, so VASP calculated these cells. The undoped ones are our DFT code's.", "check_against_measurements": "This method missed its check: for six elements, differences between mean shifts were 0.32 V off, where 0.25 was allowed and predicting no change gives 0.44. That supports a large change's direction, and not its size. The other quantities are unchecked. No measured shift was compared for Eu. No measured shift was compared for Rb.", "limits": "There is no silicon channel, gate metal or fixed charge, and the layer was put at the interface by hand. The potentials have no explicit long-range electrostatics. PET-MAD's energies favour large dipoles more than r²SCAN's do, so it probably exaggerates differences between layers. The slab's free faces can set its gap. The melt's height is fixed by an assumed volume for each oxide, which the added thickness mostly repeats.", "note": "This is one small glass. Its step scatters from glass to glass by 0.6 to 1.2 V, depending on the layer, so only the mean of many is a prediction. A state's shares are of its weight inside VASP's PAW spheres, and another division would give other shares.", "zero_of_the_shifts": "The blank only adds HfO₂ to HfO₂, which should shift nothing, yet its vacuum step lies 0.26 ± 0.05 V from that of the stack with no layer, for an unknown cause. So the zero of these shifts is unsure by about that much, and those from the blank were mostly more negative than the measured ones.", "threshold_shift_of_all_cells_V": {"mean": -0.809, "standard_error": 0.083, "cells": 127, "mean_from_the_stack_with_no_layer": -0.547}, "r2SCAN": {"vacuum_step_hafnia_less_silica_eV": -2.308, "slab_gap_eV": 3.521, "highest_filled_state_shares": {"Si": 0.01, "O": 0.95, "Hf": 0.0, "Eu": 0.04, "Rb": 0.0}, "lowest_empty_state_shares": {"Si": 0.0, "O": 0.16, "Hf": 0.83, "Eu": 0.01, "Rb": 0.0}, "threshold_shift_V": -0.094, "largest_force_left_eV_per_angstrom": 0.225, "dopants": {"Eu": {"effective_coordination_number": 4.82, "oxygen_bond_angstrom": 2.281, "share_of_its_oxygens_on_Si": 0.61, "share_of_its_oxygens_on_Hf": 0.57}, "Rb": {"effective_coordination_number": 7.2, "oxygen_bond_angstrom": 2.918, "share_of_its_oxygens_on_Si": 0.44, "share_of_its_oxygens_on_Hf": 0.69}}, "Si_O_Si_bridges": 39, "oxygens_on_one_Si": 18, "O_O_bonds": 0}, "structure_from_the_learned_potentials": {"cell_angstrom": [10.5, 10.5, 29.0], "elements": "Si O O O O O Si Si Si O O Si O O O O Si O Si O O Si Si O O O Si O O Si O O Si Si O Si O Si O O Si Si Si O O O O O Si O O O O O O O O O Si O O O Si O Si O Si O O O Si O Hf Hf Hf O O O O O O O O O O O O Hf Hf Hf O O Hf Hf Hf O Hf Hf O Hf Hf O O O O O Hf O O O Hf Hf O Hf O O O Hf O Hf O O O O O O O O Hf O O O O O O Hf Hf Hf O Hf O O O O Eu O O O Eu Rb Rb Eu O O O O Eu O O Eu O Eu", "tags": "111000101110100101011000000101000111100011001001010100101011011010010101222211222112211111121122212121211122111121112212211112222212212122211122111111111111111111", "positions_angstrom": [[9.789, 6.469, 10.746], [9.137, 5.256, 9.822], [4.369, 0.686, 9.812], [1.648, 9.165, 5.588], [3.771, 7.743, 5.21], [7.476, 1.032, 5.851], [6.524, 3.068, 15.628], [8.667, 5.42, 8.265], [8.966, 7.189, 13.483], [9.643, 2.684, 13.479], [6.055, 8.556, 10.958], [5.131, 8.196, 5.998], [0.169, 0.282, 12.76], [7.151, 5.95, 8.145], [3.136, 3.356, 7.154], [10.381, 7.762, 14.163], [9.757, 3.975, 6.242], [1.315, 8.82, 11.618], [4.71, 3.02, 7.126], [6.916, 1.34, 10.237], [1.872, 4.281, 9.34], [0.182, 9.459, 6.204], [2.316, 7.725, 5.907], [6.136, 0.165, 7.874], [9.752, 8.157, 5.867], [8.655, 4.036, 7.431], [6.038, 0.501, 6.314], [2.103, 0.864, 11.076], [9.465, 2.635, 5.437], [1.653, 4.61, 10.885], [4.958, 1.707, 6.188], [1.26, 6.576, 5.488], [10.224, 6.617, 6.052], [3.694, 0.768, 11.272], [7.405, 2.304, 16.846], [0.609, 3.503, 13.349], [8.367, 8.299, 16.32], [5.891, 5.716, 7.156], [1.317, 1.88, 8.455], [0.708, 3.971, 6.959], [5.731, 1.255, 9.141], [4.492, 8.338, 11.256], [0.189, 0.71, 8.614], [9.818, 6.382, 7.624], [4.188, 4.126, 13.987], [0.458, 9.828, 7.78], [9.933, 0.17, 5.489], [0.781, 4.978, 14.044], [9.016, 1.282, 6.205], [0.637, 3.652, 11.698], [6.062, 6.858, 5.982], [10.342, 0.239, 10.147], [9.345, 1.273, 7.826], [4.539, 5.926, 8.047], [3.713, 7.786, 9.876], [2.402, 7.455, 7.517], [9.314, 7.9, 10.28], [9.585, 5.311, 5.314], [0.908, 10.326, 11.397], [3.07, 4.572, 11.666], [4.741, 8.423, 7.568], [4.062, 9.843, 11.933], [9.457, 1.02, 13.497], [5.104, 2.772, 8.67], [4.297, 3.714, 12.387], [5.697, 9.625, 5.491], [1.774, 3.389, 8.024], [0.965, 6.117, 10.931], [5.662, 4.224, 6.556], [3.965, 7.384, 12.445], [3.788, 7.325, 8.324], [7.059, 2.876, 14.162], [4.143, 4.358, 23.35], [7.644, 9.61, 23.368], [5.893, 1.693, 22.253], [7.643, 0.578, 21.975], [2.491, 7.028, 20.13], [9.153, 4.641, 19.917], [5.895, 8.316, 23.737], [4.144, 3.104, 21.765], [7.647, 8.359, 21.782], [5.844, 6.707, 20.173], [9.504, 0.463, 15.036], [5.891, 5.505, 23.782], [5.89, 0.259, 23.789], [8.129, 0.762, 12.614], [1.307, 1.36, 16.619], [1.0, 7.587, 18.848], [7.265, 5.29, 19.667], [4.029, 5.889, 19.455], [2.735, 4.315, 19.685], [4.143, 0.577, 21.968], [1.008, 5.427, 16.124], [0.525, 4.058, 19.673], [4.143, 9.612, 23.365], [0.643, 0.578, 21.968], [0.643, 4.359, 23.355], [4.046, 2.725, 19.633], [4.146, 8.357, 21.781], [5.82, 1.014, 17.643], [7.642, 4.357, 23.353], [0.184, 2.286, 18.845], [2.393, 0.262, 23.786], [9.318, 6.152, 12.27], [2.436, 1.579, 20.181], [1.708, 2.512, 13.914], [2.395, 6.947, 22.262], [9.39, 3.066, 23.728], [5.491, 4.31, 19.269], [2.219, 9.291, 18.39], [1.688, 0.755, 18.43], [8.578, 8.878, 18.181], [9.396, 8.318, 23.738], [7.183, 6.59, 16.11], [9.672, 7.818, 19.539], [3.602, 1.659, 17.947], [7.644, 5.833, 21.97], [9.392, 1.696, 22.257], [7.566, 6.429, 18.111], [9.395, 6.949, 22.263], [2.395, 5.506, 23.783], [5.39, 7.184, 15.554], [4.916, 9.996, 16.808], [5.667, 1.571, 19.721], [7.248, 10.263, 18.363], [2.394, 3.066, 23.72], [0.639, 3.105, 21.771], [9.394, 0.261, 23.79], [2.393, 1.695, 22.251], [7.643, 3.106, 21.768], [0.751, 7.516, 16.798], [9.393, 5.506, 23.783], [0.645, 5.83, 21.969], [10.155, 9.993, 17.65], [0.644, 8.356, 21.781], [4.189, 5.443, 15.518], [0.643, 9.612, 23.364], [5.894, 6.948, 22.261], [5.892, 3.064, 23.722], [0.117, 9.183, 15.613], [0.861, 5.58, 18.379], [3.88, 6.504, 17.622], [4.145, 5.831, 21.964], [2.393, 8.318, 23.735], [3.414, 8.459, 16.429], [8.147, 8.459, 12.992], [2.698, 4.291, 16.348], [8.254, 6.201, 14.552], [7.964, 9.447, 11.052], [4.877, 9.359, 19.664], [6.02, 9.809, 14.091], [9.684, 2.07, 16.746], [1.959, 9.475, 15.187], [5.179, 2.173, 15.923], [2.689, 6.655, 15.063], [5.733, 4.014, 11.782], [7.452, 2.829, 12.024], [4.126, 2.052, 12.212], [6.206, 4.652, 16.051], [2.973, 2.224, 15.547], [10.155, 4.073, 16.401], [1.895, 7.215, 12.922]]}, "structure_after_r2SCAN": {"cell_angstrom": [10.5, 10.5, 29.0], "elements": "Si O O O O O Si Si Si O O Si O O O O Si O Si O O Si Si O O O Si O O Si O O Si Si O Si O Si O O Si Si Si O O O O O Si O O O O O O O O O Si O O O Si O Si O Si O O O Si O Hf Hf Hf O O O O O O O O O O O O Hf Hf Hf O O Hf Hf Hf O Hf Hf O Hf Hf O O O O O Hf O O O Hf Hf O Hf O O O Hf O Hf O O O O O O O O Hf O O O O O O Hf Hf Hf O Hf O O O O Eu O O O Eu Rb Rb Eu O O O O Eu O O Eu O Eu", "tags": "111000101110100101011000000101000111100011001001010100101011011010010101222211222112211111121122212121211122111121112212211112222212212122211122111111111111111111", "positions_angstrom": [[9.688, 6.275, 10.78], [9.127, 5.108, 9.783], [4.276, 0.654, 9.762], [1.648, 9.165, 5.588], [3.771, 7.743, 5.21], [7.476, 1.032, 5.851], [6.202, 2.681, 15.739], [8.667, 5.42, 8.265], [8.605, 6.883, 13.401], [9.449, 2.309, 13.447], [5.925, 8.353, 10.871], [5.131, 8.196, 5.998], [-0.075, -0.036, 12.65], [7.151, 5.95, 8.145], [3.136, 3.356, 7.154], [10.002, 7.383, 14.162], [9.757, 3.975, 6.242], [1.304, 8.713, 11.487], [4.71, 3.02, 7.126], [6.805, 1.32, 10.252], [1.846, 4.243, 9.377], [0.182, 9.459, 6.204], [2.316, 7.725, 5.907], [6.136, 0.165, 7.874], [9.752, 8.157, 5.867], [8.655, 4.036, 7.431], [6.038, 0.501, 6.314], [2.023, 0.765, 11.124], [9.465, 2.635, 5.437], [1.516, 4.434, 10.93], [4.958, 1.707, 6.188], [1.26, 6.576, 5.488], [10.224, 6.617, 6.052], [3.623, 0.652, 11.237], [7.023, 1.941, 17.015], [0.392, 3.155, 13.231], [8.011, 7.866, 16.24], [5.891, 5.716, 7.156], [1.317, 1.88, 8.455], [0.708, 3.971, 6.959], [5.66, 1.234, 9.126], [4.381, 8.202, 11.251], [0.189, 0.71, 8.614], [9.818, 6.382, 7.624], [3.933, 3.735, 14.114], [0.458, 9.828, 7.78], [9.933, 0.17, 5.489], [0.461, 4.566, 14.021], [9.016, 1.282, 6.205], [0.44, 3.406, 11.598], [6.062, 6.858, 5.982], [10.295, 0.195, 10.108], [9.345, 1.273, 7.826], [4.539, 5.926, 8.047], [3.599, 7.716, 9.874], [2.402, 7.455, 7.517], [9.291, 7.726, 10.311], [9.585, 5.311, 5.314], [0.824, 10.199, 11.326], [2.879, 4.339, 11.793], [4.741, 8.423, 7.568], [4.017, 9.734, 11.887], [9.198, 0.648, 13.399], [5.104, 2.772, 8.67], [4.128, 3.524, 12.496], [5.697, 9.625, 5.491], [1.774, 3.389, 8.024], [0.829, 5.933, 11.064], [5.662, 4.224, 6.556], [3.853, 7.294, 12.475], [3.788, 7.325, 8.324], [6.943, 2.475, 14.363], [3.528, 3.736, 23.166], [7.028, 8.989, 23.184], [5.278, 1.072, 22.07], [7.028, -0.043, 21.792], [1.93, 6.47, 20.001], [8.559, 4.14, 19.742], [5.28, 7.694, 23.554], [3.529, 2.483, 21.581], [7.032, 7.738, 21.599], [5.249, 6.099, 20.026], [9.158, 0.002, 14.895], [5.276, 4.884, 23.599], [5.275, -0.362, 23.606], [7.853, 0.508, 12.545], [0.847, 0.741, 16.385], [0.52, 7.138, 18.736], [6.682, 4.76, 19.444], [3.448, 5.3, 19.376], [2.132, 3.745, 19.607], [3.528, -0.044, 21.784], [0.621, 5.069, 16.012], [-0.044, 3.605, 19.518], [3.528, 8.991, 23.181], [0.028, -0.043, 21.785], [0.028, 3.738, 23.172], [3.429, 2.171, 19.483], [3.53, 7.736, 21.598], [5.457, 0.58, 17.67], [7.027, 3.736, 23.17], [-0.275, 1.892, 18.573], [1.778, -0.36, 23.602], [9.041, 5.867, 12.205], [1.839, 0.993, 20.018], [1.498, 2.141, 13.729], [1.78, 6.326, 22.079], [8.775, 2.444, 23.545], [4.886, 3.734, 19.076], [1.802, 8.816, 18.3], [1.122, 0.228, 18.254], [8.136, 8.393, 18.109], [8.781, 7.697, 23.555], [6.819, 6.169, 16.023], [9.188, 7.301, 19.414], [3.048, 1.147, 17.815], [7.029, 5.212, 21.786], [8.777, 1.075, 22.074], [7.073, 6.09, 18.064], [8.78, 6.328, 22.08], [1.78, 4.885, 23.599], [5.017, 6.754, 15.609], [4.579, 9.616, 16.749], [5.072, 1.024, 19.698], [6.861, 9.822, 18.344], [1.779, 2.445, 23.537], [0.024, 2.484, 21.588], [8.779, -0.36, 23.606], [1.778, 1.074, 22.068], [7.028, 2.485, 21.584], [0.414, 7.102, 16.691], [8.778, 4.885, 23.6], [0.03, 5.209, 21.785], [9.787, 9.455, 17.643], [0.029, 7.735, 21.598], [3.814, 5.006, 15.64], [0.028, 8.991, 23.18], [5.279, 6.327, 22.078], [5.277, 2.442, 23.539], [-0.232, 8.797, 15.561], [0.36, 5.148, 18.289], [3.406, 6.01, 17.586], [3.53, 5.21, 21.781], [1.778, 7.697, 23.552], [3.064, 8.034, 16.39], [7.917, 8.223, 12.896], [2.241, 3.843, 16.32], [7.753, 5.898, 14.364], [7.827, 9.274, 10.931], [4.465, 8.77, 19.534], [5.875, 9.487, 14.116], [9.259, 1.822, 16.444], [1.604, 8.899, 14.923], [4.864, 1.773, 15.968], [2.394, 6.196, 15.03], [5.566, 3.992, 12.004], [7.264, 2.703, 12.085], [4.099, 1.884, 12.206], [5.872, 4.26, 16.131], [2.651, 1.764, 15.464], [9.607, 3.896, 16.27], [1.738, 7.18, 12.967]]}, "run_times": ["melt and quench of 2 cells with the learned potential PET-MAD, 64 runs (162 atoms): 2,958 to 5,435 s each on 4 vCPUs (AMD EPYC, Intel Xeon).", "r²SCAN relaxation in VASP, 127 runs (162 atoms): 1,085 to 6,194 s each on 16 vCPUs (AMD EPYC, Intel Xeon).", "HSE06 single point in VASP, 4 runs (162 atoms): 1,265 to 1,934 s each on 16 vCPUs (AMD EPYC, Intel Xeon)."]}